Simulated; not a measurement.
{"formula": "TlCr(PO4)2", "space_group": "R-3", "property": "magnetic ground state among collinear orders", "method": {"name": "r²SCAN+U (U = 1 eV on Cr)", "program": "dft", "known_error": "On oxides and halides with a U in our tests, it told rightly whether a magnet has a net moment or is an antiferromagnet in 158 of 184, missed measured ordered moments by 0.3 μB on average, and gave an order to 10 of 11 that really have none. Its competing phases and elements may have used any of our builds. Put on one zero, their energies agreed within 0.13 meV per atom in nine of ten, but about one magnetic run in fifty ended in another state."}, "notes": ["The moments are spins alone, and a site's is that within a sphere whose radius is about 0.4 of its atom's shortest bond.", "A label such as O1 counts that element's sites, in the structure's order.", "The values with spin–orbit coupling rest on a further run, with no atom moved and the spins started along c. All the others leave it out.", "The polarisation is averaged over about 0.1 eV."], "caution": "Some of these results are doubtful; see the notes after them.", "values": {"magnetic_order": "ferromagnetic", "kind_of_order_is_decided_in_this_method": true, "net_moment_μB_per_formula_unit": 1.0, "magnetisation_T": 0.079, "site_moments_μB": {"Tl": -0.2, "Cr": 1.71, "O1": -0.2, "O2": -0.04}, "spin_polarisation_at_fermi_level_percent": 77, "whole_band_gap_of_the_insulating_spin_eV": 2.45, "with_spin_orbit": {"sizes_of_spin_moments_μB": {"Tl": 0.2, "Cr": 1.71, "O": {"from": 0.04, "to": 0.19}}, "net_spin_moment_μB_per_formula_unit": 1.0}, "without_it_on_the_same_k_points": {"sizes_of_spin_moments_μB": {"Tl": 0.2, "Cr": 1.71, "O": {"from": 0.04, "to": 0.2}}, "net_spin_moment_μB_per_formula_unit": 1.0}, "list_of_orders": [{"order": "parallel spins", "energy_meV_per_magnetic_atom": 0}, {"order": "spins opposed in none of the Cr–Cr pairs at 4.73 Å and half at 8.11 Å", "energy_meV_per_magnetic_atom": 15.9}, {"order": "spins opposed in none of the Cr–Cr pairs at 4.73 Å and all at 8.11 Å", "energy_meV_per_magnetic_atom": 30}, {"order": "spins opposed in 2/3 of the Cr–Cr pairs at 4.73 Å and 2/3 at 8.11 Å", "energy_meV_per_magnetic_atom": 42}]}, "structure": {"cell": {"a": 4.727, "c": 22.874}, "sites": [["Tl", "3a", 0, 0, 0], ["Cr", "3b", 0, 0, 0.5], ["P", "6c", 0, 0, 0.2368], ["O", "6c", 0, 0, 0.3038], ["O", "18f", 0.0091, 0.3762, 0.882]], "relaxed_in": "r²SCAN+U (U = 1 eV on Cr)", "starting_structure": "a calculated one from the Alexandria database"}, "ground_state": {"method": "r²SCAN+U", "program": "dft", "energy_above_hull_meV_per_atom": 119}, "notes_on_the_results": {"notes": ["By their coarse meshes of k-points, the list's energies can be several meV off.", "This is the lowest state found from 16 collinear starts. The list's distances and energies, per Cr, are from rougher runs with fewer k-points, on the structure relaxed from parallel spins. An order that turns over less often, as with two layers up and two down, or unevenly, as with one spin in four, lies closer to parallel spins, at +15.9 meV per Cr in the rougher runs, but isn't counted as the best other state. The list leaves out further states, from +51 up.", "The electrons with a U may settle in several states, and this is the lowest that a search found in this cell.", "It is a half-metal, with its gap in the minority spin. The polarisation's average reaches an edge of that gap, so the polarisation isn't a half-metal's 100% in the other spin, and the crystal may only be near one.", "The crystal comes out as a metal with its U, which suits insulators: a U favours moments, and an order of charges or orbitals that would open a gap can be missed."]}}